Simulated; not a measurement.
{"material": "amorphous Sb₃₆Ge₂₈S₁₉Te₁₇", "family": "selector and phase-change alloys", "design": {"base": "Sb", "second": "Te", "second_percent": 17, "third": "Ge", "third_percent": 28, "fourth": "S", "fourth_percent": 19}, "nominal_atomic_percent": {"Ge": 28.0, "S": 19.0, "Sb": 36.0, "Te": 17.0}, "method": "One cell of this glass, which learned potentials quenched from the melt and DFT then relaxed. One cell's values scatter about the glass's. The melts were cooled under a load, which was chosen to bring six trial glasses near their measured densities. So fast a quench leaves more disorder than a real glass has, and the composition may really crystallise or unmix. VASP then calculated the cells in r²SCAN+rVV10 at one k-point, without spin. A cell counts as relaxed if no force is over 0.15 eV/Å. A learned potential proposes how the ions follow a strain or a field, and directions in which it slides are pinned. That can leave one cell's modulus a fifth too high. The moduli are Voigt's averages, an upper bound. Neighbours are counted within 0.4 Å of the sum of their covalent radii but not across four-membered rings, and their means are over the atoms. The mean bond length averages each kind of bond's median. The formation energy is from the elements' crystals and molecules, whose runs had their own cutoff and k-meshes, with no correction. The electrons' responses are plain r²SCAN's. The spectrum is of independent electrons on a finer mesh, with the empty bands raised by HSE06's shift. Tauc's line is fitted where α is 100,000 to 400,000 per cm. The index is at 1550 nm, from that spectrum alone. The index leaves out the defects' absorption, below the Tauc gap or under 0.25 eV in r²SCAN. A nearly gapless cell's index can be a fifth from the others'.", "check_against_measurements": {"summary": "Against measurements on chalcogenide films and glasses, this method's mean error, and its root-mean-square error in a change, were: density 3% low and 4% (32 cases, and 1 with no value); Young's modulus 14% low and 20% (32 cases); index 7% high and 11% (18 cases); dielectric constant κ 4% high and 24% (8 cases, and 2 with no value); Tauc gap 22% low and 29% (27 cases). Over amorphous materials of all sorts, they were 1% high and 2% for 50 bond lengths, and 1% high and 13% for 53 coordination numbers. Between like materials the Tauc gap did no better than predicting no change. There were too few cases to judge dielectric constant κ. No formation energy or thermal conductivity was compared.", "properties": {"density": {"bar": "met", "least_change_taken_as_resolved": "10%"}, "Young's modulus": {"bar": "missed, with an error in a change of 20%, against a bar of 13% and 44% for predicting no change", "least_change_taken_as_resolved": "22%"}, "refractive index": {"bar": "missed, with an error in a change of 11%, against a bar of 3.5% and 22% for predicting no change", "least_change_taken_as_resolved": "13%"}, "mean bond length": {"bar": "missed, with an error in a change of 2.7% among films, against a bar of 2% and 22% for predicting no change", "least_change_taken_as_resolved": "4%"}, "mean coordination number": {"bar": "missed, with an error in a change of 13% (15% among films), against a bar of 10% and 69% for predicting no change", "least_change_taken_as_resolved": "17%"}}, "failed": {"Tauc gap, between like materials": "an error in a change of 29%, against a bar of 9% and 24% for predicting no change"}}, "atoms_in_the_cell": {"Ge": 28, "S": 19, "Sb": 36, "Te": 17}, "density_g_per_cm3": 5.206, "youngs_modulus_gpa": 29.284, "mean_coordination": 2.94, "mean_bond_length_angstrom": 2.643, "formation_energy_ev_per_atom": 0.001, "bulk_modulus_gpa": 22.656, "shear_modulus_gpa": 11.398, "failures": [], "structure_from_the_learned_potential": {"cubic_cell_side_angstrom": 14.164, "positions_angstrom": {"Ge": [[11.322, 13.958, 5.189], [11.975, 7.89, 7.2], [8.994, 6.098, 2.244], [5.027, 2.42, 13.302], [11.838, 3.838, 11.235], [7.141, 8.925, 1.057], [2.989, 9.304, 13.617], [0.895, 2.762, 12.891], [7.04, 4.108, 5.58], [9.412, 3.433, 13.028], [8.201, 12.671, 4.337], [5.419, 10.412, 1.979], [2.992, 4.734, 6.464], [9.595, 3.738, 1.325], [5.352, 6.772, 12.897], [4.678, 11.536, 5.791], [11.402, 8.908, 1.06], [13.791, 11.0, 13.444], [11.101, 12.996, 9.039], [10.366, 11.186, 0.432], [12.675, 6.834, 4.038], [7.339, 2.208, 12.238], [4.265, 9.646, 10.146], [9.731, 7.068, 6.247], [3.138, 3.385, 12.028], [3.286, 4.671, 1.016], [3.752, 1.309, 5.362], [10.917, 12.113, 6.76]], "S": [[10.592, 6.851, 0.737], [8.432, 8.846, 2.947], [5.072, 3.764, 6.903], [6.459, 6.82, 0.739], [9.987, 9.437, 8.889], [6.47, 5.819, 4.145], [10.189, 5.231, 11.896], [13.83, 5.675, 2.575], [13.742, 4.515, 12.264], [10.943, 1.957, 12.174], [3.657, 11.086, 0.782], [3.091, 10.708, 7.274], [6.791, 5.704, 11.612], [10.319, 12.993, 3.364], [11.764, 11.786, 12.792], [3.296, 6.137, 2.694], [5.351, 3.706, 0.952], [13.657, 6.666, 6.08], [5.077, 9.022, 12.404]], "Sb": [[1.53, 13.294, 8.149], [13.616, 0.47, 4.081], [7.24, 7.975, 5.042], [7.084, 11.661, 7.939], [10.054, 1.4, 8.811], [11.607, 9.14, 10.946], [5.773, 4.849, 9.265], [2.807, 5.923, 12.835], [10.549, 0.217, 1.157], [0.89, 9.836, 3.277], [1.534, 4.513, 8.719], [3.926, 7.184, 6.688], [9.838, 1.881, 5.963], [3.228, 6.776, 9.482], [8.654, 7.645, 10.18], [1.333, 7.286, 1.623], [8.958, 5.442, 8.238], [12.241, 9.379, 3.596], [1.522, 8.728, 6.377], [13.212, 11.312, 9.676], [3.649, 2.823, 9.557], [0.813, 12.501, 5.425], [6.178, 12.266, 13.179], [0.95, 8.585, 9.238], [9.089, 11.597, 10.092], [8.883, 10.665, 5.902], [6.002, 2.018, 4.041], [12.949, 10.423, 6.918], [12.805, 6.92, 9.531], [7.379, 0.411, 5.98], [13.7, 2.7, 5.855], [4.118, 0.276, 7.787], [2.482, 13.797, 11.712], [1.736, 11.015, 11.788], [2.041, 3.193, 4.548], [11.596, 3.889, 8.582]], "Te": [[4.47, 9.324, 4.092], [4.109, 0.107, 14.123], [13.388, 8.411, 13.499], [8.336, 13.899, 12.324], [6.473, 8.881, 8.646], [7.157, 2.283, 9.611], [14.14, 12.051, 1.603], [8.106, 1.571, 1.66], [11.896, 2.59, 1.927], [1.435, 2.835, 1.276], [10.596, 5.291, 4.478], [8.424, 9.939, 13.148], [6.607, 12.704, 2.269], [14.007, 0.466, 12.46], [5.119, 12.272, 10.533], [14.075, 1.486, 8.362], [3.166, 13.221, 4.038]]}}, "structure_relaxed_by_dft": {"cubic_cell_side_angstrom": 14.315, "positions_angstrom": {"Ge": [[11.42, 14.025, 5.269], [12.232, 7.914, 7.336], [9.053, 6.275, 2.325], [5.092, 2.592, 13.495], [11.919, 3.916, 11.42], [7.173, 9.015, 1.008], [3.02, 9.517, 13.713], [0.96, 2.885, 13.012], [7.021, 4.032, 5.494], [9.523, 3.494, 13.273], [8.365, 12.699, 4.279], [5.462, 10.481, 1.967], [3.07, 4.668, 6.59], [9.738, 3.8, 1.45], [5.375, 6.911, 12.969], [4.724, 12.04, 6.118], [11.571, 9.068, 1.09], [13.954, 11.219, 13.554], [11.061, 13.06, 9.066], [10.502, 11.351, 0.415], [12.784, 6.949, 4.145], [7.396, 2.355, 12.417], [4.397, 9.764, 10.208], [9.853, 7.394, 6.522], [3.223, 3.591, 12.185], [3.319, 4.794, 1.063], [3.77, 1.217, 5.427], [11.035, 12.105, 6.788]], "S": [[10.675, 7.033, 0.835], [8.287, 8.76, 2.979], [5.159, 3.707, 7.005], [6.463, 6.924, 0.652], [10.033, 9.486, 9.073], [6.219, 5.597, 3.926], [10.326, 5.337, 12.178], [13.885, 5.793, 2.613], [13.836, 4.578, 12.448], [11.07, 2.027, 12.363], [3.756, 11.245, 0.742], [3.139, 10.796, 7.412], [6.813, 5.783, 11.713], [10.488, 13.124, 3.347], [11.923, 12.056, 12.965], [3.237, 6.263, 2.751], [5.379, 3.824, 1.059], [13.868, 6.739, 6.14], [5.138, 9.162, 12.48]], "Sb": [[1.556, 13.267, 8.115], [13.72, 0.467, 4.172], [6.685, 7.756, 4.915], [7.217, 11.373, 7.757], [10.102, 1.4, 8.923], [11.754, 9.238, 11.043], [5.849, 4.949, 9.286], [2.832, 6.085, 13.027], [10.667, 0.286, 1.17], [0.912, 9.89, 3.24], [1.588, 4.532, 8.832], [3.94, 7.156, 6.746], [9.901, 1.805, 6.026], [3.179, 6.826, 9.592], [8.732, 7.593, 10.399], [1.261, 7.334, 1.638], [9.186, 5.497, 8.384], [12.416, 9.51, 3.654], [1.641, 8.905, 6.441], [13.196, 11.502, 9.835], [3.798, 2.903, 9.766], [0.835, 12.615, 5.376], [6.294, 12.482, 13.239], [1.052, 8.737, 9.33], [9.017, 11.621, 10.062], [9.116, 10.556, 5.71], [6.015, 1.87, 4.074], [13.139, 10.484, 7.112], [13.096, 7.055, 9.712], [7.468, 0.279, 5.946], [13.929, 2.695, 5.953], [4.166, 14.3, 7.748], [2.634, 14.021, 11.872], [1.784, 11.274, 11.9], [2.131, 3.158, 4.624], [11.705, 3.944, 8.75]], "Te": [[4.47, 9.358, 4.051], [4.257, 0.216, 14.282], [13.57, 8.623, 13.629], [8.401, 14.183, 12.418], [6.563, 8.728, 8.721], [7.187, 2.425, 9.783], [14.302, 12.152, 1.624], [8.224, 1.586, 1.794], [12.077, 2.617, 1.972], [1.432, 2.956, 1.263], [10.626, 5.56, 4.644], [8.505, 10.111, 13.29], [6.734, 12.752, 2.245], [0.004, 0.51, 12.609], [5.297, 12.365, 10.543], [0.089, 1.422, 8.41], [3.175, 13.365, 3.98]]}}, "run_times": ["melt and quench on a learned NEP in LAMMPS, and an anneal on PET-MAD-S 1.6, 6 runs (100 atoms): 713 to 1,530 s each on 4 vCPUs (AMD EPYC, Intel Xeon).", "r²SCAN+rVV10 relaxation in VASP, 6 runs (100 atoms): 462 to 1,730 s each on 16 vCPUs (AMD EPYC, Intel Xeon).", "r²SCAN response to a field in VASP, with no result, 2 runs: 66 to 89 s each on 16 vCPUs (AMD EPYC, Intel Xeon).", "r²SCAN+rVV10 elastic constants in VASP, 6 runs (100 atoms): 919 to 1,527 s each on 16 vCPUs (AMD EPYC).", "HSE06 levels in VASP, 4 runs (100 atoms): 151 to 239 s each on 16 vCPUs (AMD EPYC, Intel Xeon).", "r²SCAN optical spectrum in VASP, 4 runs (100 atoms): 462 to 838 s each on 16 vCPUs (AMD EPYC, Intel Xeon).", "r²SCAN response to a field in VASP, 2 runs (100 atoms): 2,048 to 3,545 s each on 16 vCPUs (AMD EPYC, Intel Xeon).", "r²SCAN+rVV10 force constants in VASP, 2 runs (100 atoms): 489 to 502 s each on 16 vCPUs (AMD EPYC, Intel Xeon)."]}